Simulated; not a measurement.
{"material": "amorphous Y₀.₇Al₀.₃O₁.₂₉N₀.₁₄ on 4H-SiC", "family": "amorphous insulators on GaN and silicon carbide", "design": {"channel": "4H-SiC", "host": "Y", "guest": "Al", "share": 0.3, "nitrogen": 0.1}, "what": "one cell of amorphous Y₀.₇Al₀.₃O₁.₂₉N₀.₁₄", "formula": "Al13Y31N6O57", "method": "Quenched from the melt with the learned potential PET-MAD, which also gave the vibrations, and relaxed with its cell in r²SCAN (our DFT code). The gap with vibrations is from one snapshot, so its difference from the gap at rest is noisy. A gap is at Γ. It passes over one filled level for every 20 anions, and up to as many empty ones that are spread over fewer than ten atoms. The optical permittivity is from r²SCAN in VASP.", "check_against_measurements": {"summary": "Barriers for holes were compared with 18 photoemission values from three groups, mostly of simple oxides on GaN. A change of insulator within one group's values was 0.63 eV off, against 1.03 eV for predicting no change, but among the metal oxides alone it was hardly better than predicting no change. Barriers for electrons failed the same check (1.6 eV off, no better than no change), and oxynitrides, the interface's own dipole and the other properties are unchecked.", "properties": {"barrier for holes": {"bar": "missed, with an error in a change of 0.63 eV, where 0.5 was allowed and predicting no change gives 1.03", "least_change_taken_as_resolved": "0.65 eV"}}, "failed": {"barrier for electrons": "an error in a change of 1.63 eV, against a bar of 0.50 and 1.60 for predicting no change"}}, "known_limit": "Against 12 measured cases on GaN and SiC, ten of this method's conduction edges were within about 0.8 eV, as often high as low. MgO's was about 3 eV too low, and that of an oxide of Al and Ti 1.5 eV too high. So a change in the barrier for electrons between insulators was no better than predicting none.", "caveats": ["By our own rule, a cell is partly crystallised if its cations' strongest Bragg peak is over half a perfect crystal's. Glassy ones have 0.15 to 0.4 of it, and some lie between.", "The hybrid's gaps of these glasses can miss those of real films by about 2 eV either way. Silica's is 9.9 eV against a measured 8.9 (Afanas'ev and Stesmans, 2000), and MgO's barriers on GaN are 2.3 eV for holes and 0.1 for electrons, against a measured 1.2 and 2.8 (Supardan and colleagues, 2019)."], "quench_ps": 13.8, "partly_crystallised": false, "density_g_cm3": 4.606, "optical_permittivity_zz": 3.801, "gap_ev": {"r2scan": 3.491, "hse06": 4.321, "dielectric_dependent_pbe0": 5.155, "dielectric_dependent_pbe0_with_vibrations": 5.3}, "cations": {"Al": {"anions_around": 4.154, "median_bond_angstrom": 1.78}, "Y": {"anions_around": 6.548, "median_bond_angstrom": 2.326}}, "largest_force_left_ev_angstrom": 0.019, "structure_from_learned_potential": {"lattice_angstrom": [[11.412, 0.0, 0.0], [0.0, 11.412, 0.0], [0.0, 0.0, 11.412]], "sites_fractional": [["O", 0.2618, 0.1601, 0.9065], ["Y", 0.0543, 0.2687, 0.2912], ["O", 0.0857, 0.5106, 0.99], ["O", 0.5951, 0.0186, 0.4275], ["N", 0.979, 0.6858, 0.8247], ["O", 0.4761, 0.5578, 0.4755], ["Al", 0.0138, 0.762, 0.6813], ["Y", 0.6866, 0.6405, 0.0507], ["Y", 0.3146, 0.0771, 0.0798], ["Al", 0.9482, 0.3576, 0.7757], ["Al", 0.3874, 0.144, 0.8181], ["Al", 0.4419, 0.8167, 0.4365], ["Y", 0.1352, 0.8093, 0.9874], ["N", 0.5439, 0.3173, 0.5333], ["O", 0.0732, 0.3231, 0.4751], ["O", 0.8785, 0.4412, 0.8967], ["Y", 0.7338, 0.6994, 0.4036], ["O", 0.1827, 0.39, 0.2262], ["O", 0.1674, 0.7287, 0.6565], ["Y", 0.5565, 0.705, 0.7164], ["O", 0.2436, 0.6948, 0.8976], ["O", 0.4237, 0.7952, 0.5879], ["Y", 0.7609, 0.0659, 0.3133], ["Al", 0.5899, 0.4732, 0.5319], ["O", 0.4844, 0.0797, 0.9478], ["O", 0.9206, 0.6393, 0.3176], ["O", 0.4086, 0.0188, 0.7274], ["Y", 0.3043, 0.6298, 0.5385], ["N", 0.7424, 0.4896, 0.4784], ["Y", 0.6868, 0.4236, 0.8422], ["Y", 0.0062, 0.0379, 0.7863], ["Y", 0.7387, 0.2584, 0.5499], ["O", 0.5117, 0.7031, 0.0999], ["Y", 0.9049, 0.7857, 0.1917], ["O", 0.369, 0.9428, 0.388], ["O", 0.8015, 0.1017, 0.124], ["O", 0.8285, 0.093, 0.4935], ["O", 0.5694, 0.4759, 0.9883], ["Y", 0.6515, 0.0867, 0.8365], ["O", 0.6573, 0.8982, 0.7593], ["Y", 0.1624, 0.256, 0.6391], ["N", 0.9268, 0.3772, 0.1982], ["Y", 0.7271, 0.9388, 0.5839], ["Y", 0.1695, 0.5572, 0.7873], ["O", 0.6778, 0.2586, 0.3342], ["O", 0.8176, 0.875, 0.354], ["Y", 0.5136, 0.8805, 0.0377], ["O", 0.8885, 0.6285, 0.0699], ["Al", 0.5246, 0.2919, 0.3745], ["O", 0.3466, 0.2778, 0.0992], ["O", 0.7067, 0.7327, 0.5908], ["Al", 0.0393, 0.0541, 0.1653], ["O", 0.6514, 0.117, 0.6529], ["O", 0.4693, 0.3963, 0.2742], ["Y", 0.9936, 0.9872, 0.4852], ["N", 0.9201, 0.8995, 0.6673], ["O", 0.9751, 0.9385, 0.0821], ["O", 0.4259, 0.1744, 0.3754], ["O", 0.6778, 0.5862, 0.2381], ["O", 0.9444, 0.2158, 0.8432], ["O", 0.5653, 0.7694, 0.3628], ["Al", 0.822, 0.9762, 0.0399], ["O", 0.3794, 0.6028, 0.7223], ["O", 0.3397, 0.2266, 0.6772], ["O", 0.3163, 0.4406, 0.8837], ["O", 0.0849, 0.0894, 0.6163], ["O", 0.5027, 0.2693, 0.8262], ["Y", 0.1867, 0.3262, 0.972], ["Y", 0.0569, 0.538, 0.1826], ["Y", 0.4715, 0.1245, 0.5707], ["Y", 0.5234, 0.2871, 0.0175], ["O", 0.8314, 0.0077, 0.8907], ["O", 0.0599, 0.1871, 0.0883], ["Al", 0.3328, 0.3981, 0.1973], ["Y", 0.8068, 0.8119, 0.8388], ["O", 0.8065, 0.3567, 0.6986], ["Al", 0.0906, 0.4651, 0.5302], ["O", 0.097, 0.7359, 0.1667], ["Al", 0.9506, 0.5745, 0.9384], ["O", 0.3407, 0.5416, 0.1432], ["O", 0.9467, 0.6855, 0.557], ["O", 0.9707, 0.086, 0.3019], ["Al", 0.4735, 0.0365, 0.3275], ["Y", 0.4795, 0.6085, 0.2727], ["O", 0.9952, 0.4709, 0.6532], ["Y", 0.8811, 0.2591, 0.029], ["O", 0.1251, 0.5764, 0.4301], ["N", 0.7376, 0.8402, 0.0491], ["Y", 0.3965, 0.6039, 0.9678], ["O", 0.3379, 0.7177, 0.3655], ["O", 0.151, 0.926, 0.8404], ["O", 0.7148, 0.6344, 0.8456], ["O", 0.108, 0.3554, 0.7967], ["Y", 0.3118, 0.8434, 0.7585], ["O", 0.7015, 0.2556, 0.9516], ["O", 0.5971, 0.5035, 0.6877], ["O", 0.23, 0.4548, 0.6077], ["Y", 0.4132, 0.4076, 0.7103], ["Y", 0.8214, 0.5642, 0.6422], ["Al", 0.0218, 0.6911, 0.4248], ["O", 0.4881, 0.0263, 0.1775], ["O", 0.182, 0.0274, 0.213], ["O", 0.4663, 0.781, 0.8728], ["Y", 0.769, 0.4315, 0.2936], ["O", 0.3047, 0.8803, 0.0724], ["O", 0.0779, 0.8322, 0.396], ["Y", 0.229, 0.8461, 0.2686]]}, "structure_after_r2scan": {"lattice_angstrom": [[11.427, -0.017, -0.134], [-0.017, 11.4, -0.047], [-0.134, -0.047, 11.357]], "sites_fractional": [["O", 0.2576, 0.1629, 0.9001], ["Y", 0.0569, 0.2681, 0.2896], ["O", 0.0868, 0.5147, 0.9917], ["O", 0.5979, 0.0209, 0.426], ["N", 0.9799, 0.6869, 0.8245], ["O", 0.4734, 0.5561, 0.4776], ["Al", 0.0136, 0.7634, 0.6816], ["Y", 0.6873, 0.6416, 0.0502], ["Y", 0.3127, 0.0759, 0.0755], ["Al", 0.9471, 0.3581, 0.777], ["Al", 0.3842, 0.1465, 0.8156], ["Al", 0.4425, 0.8158, 0.4381], ["Y", 0.1346, 0.8044, 0.9867], ["N", 0.5449, 0.316, 0.5327], ["O", 0.0712, 0.3208, 0.4749], ["O", 0.8797, 0.4429, 0.896], ["Y", 0.7375, 0.6983, 0.4062], ["O", 0.1854, 0.3902, 0.2265], ["O", 0.1658, 0.7296, 0.6552], ["Y", 0.5559, 0.705, 0.7157], ["O", 0.2458, 0.6959, 0.8952], ["O", 0.4216, 0.7949, 0.589], ["Y", 0.7613, 0.0658, 0.3116], ["Al", 0.5894, 0.4722, 0.5322], ["O", 0.4794, 0.0833, 0.9492], ["O", 0.9202, 0.6399, 0.3174], ["O", 0.4129, 0.0212, 0.7274], ["Y", 0.3029, 0.6299, 0.5373], ["N", 0.7405, 0.4908, 0.4789], ["Y", 0.6866, 0.4215, 0.842], ["Y", 0.0075, 0.0383, 0.7897], ["Y", 0.7395, 0.2565, 0.5494], ["O", 0.5132, 0.7028, 0.102], ["Y", 0.9077, 0.7874, 0.1941], ["O", 0.3718, 0.9432, 0.3898], ["O", 0.8029, 0.1015, 0.1237], ["O", 0.8299, 0.0935, 0.4932], ["O", 0.5703, 0.4765, 0.9863], ["Y", 0.6442, 0.0816, 0.8354], ["O", 0.6556, 0.8972, 0.7558], ["Y", 0.1584, 0.2555, 0.6427], ["N", 0.9269, 0.3768, 0.1991], ["Y", 0.7268, 0.9394, 0.5812], ["Y", 0.1682, 0.5564, 0.7859], ["O", 0.6782, 0.2574, 0.3332], ["O", 0.8205, 0.8765, 0.3598], ["Y", 0.5138, 0.8798, 0.0422], ["O", 0.8889, 0.6305, 0.0696], ["Al", 0.5262, 0.2903, 0.3725], ["O", 0.3463, 0.2762, 0.0982], ["O", 0.709, 0.7312, 0.5948], ["Al", 0.0408, 0.0537, 0.1652], ["O", 0.6527, 0.1171, 0.6526], ["O", 0.4732, 0.3965, 0.273], ["Y", 0.9918, 0.9853, 0.4853], ["N", 0.9201, 0.8997, 0.668], ["O", 0.9756, 0.9381, 0.0809], ["O", 0.4259, 0.1744, 0.3718], ["O", 0.6792, 0.5874, 0.2385], ["O", 0.944, 0.2165, 0.8428], ["O", 0.5669, 0.7693, 0.3684], ["Al", 0.8225, 0.9764, 0.0391], ["O", 0.3788, 0.6036, 0.7232], ["O", 0.3374, 0.227, 0.6722], ["O", 0.3155, 0.4399, 0.8818], ["O", 0.0833, 0.0881, 0.6204], ["O", 0.5008, 0.2688, 0.8231], ["Y", 0.1857, 0.3283, 0.9735], ["Y", 0.0569, 0.5382, 0.1856], ["Y", 0.4711, 0.1265, 0.5693], ["Y", 0.5211, 0.2883, 0.0152], ["O", 0.829, 0.0086, 0.89], ["O", 0.06, 0.1861, 0.0876], ["Al", 0.3346, 0.3967, 0.1971], ["Y", 0.8063, 0.8123, 0.8362], ["O", 0.8058, 0.3579, 0.6982], ["Al", 0.0887, 0.4633, 0.5296], ["O", 0.0977, 0.7357, 0.1674], ["Al", 0.9508, 0.5766, 0.9391], ["O", 0.3435, 0.5384, 0.1403], ["O", 0.9446, 0.685, 0.5561], ["O", 0.9733, 0.0842, 0.3019], ["Al", 0.4741, 0.0361, 0.3272], ["Y", 0.4811, 0.6081, 0.2731], ["O", 0.9948, 0.4707, 0.6519], ["Y", 0.8809, 0.2581, 0.0284], ["O", 0.1228, 0.5741, 0.4295], ["N", 0.737, 0.8418, 0.051], ["Y", 0.3981, 0.6041, 0.9666], ["O", 0.3383, 0.7173, 0.3641], ["O", 0.1525, 0.9254, 0.8438], ["O", 0.7168, 0.6341, 0.8464], ["O", 0.1059, 0.3582, 0.7989], ["Y", 0.3118, 0.8429, 0.7609], ["O", 0.6991, 0.256, 0.9532], ["O", 0.5957, 0.5036, 0.6882], ["O", 0.2281, 0.4552, 0.609], ["Y", 0.4116, 0.4088, 0.7076], ["Y", 0.8217, 0.5649, 0.6462], ["Al", 0.0224, 0.6909, 0.427], ["O", 0.487, 0.0249, 0.1772], ["O", 0.1844, 0.0283, 0.2122], ["O", 0.4684, 0.7822, 0.8739], ["Y", 0.7693, 0.4312, 0.2939], ["O", 0.3049, 0.8781, 0.0737], ["O", 0.0786, 0.831, 0.3959], ["Y", 0.2294, 0.8479, 0.2684]]}, "run_times": ["r²SCAN and HSE06 on the channel's crystal in our DFT code (8 atoms): 8 s on 16 vCPUs (Intel Xeon).", "melt, quench and vibrations of the glass with PET-MAD, 6 runs (107 atoms): 1,390 to 1,645 s each on 4 vCPUs (AMD EPYC).", "r²SCAN relaxation of the glass in our DFT code, 6 runs (107 atoms): 167 to 929 s each on 16 vCPUs (Intel Xeon).", "levels of the glass in our DFT code, once with HSE06 and twice with dielectric-dependent PBE0, 6 runs (107 atoms): 273 to 462 s each on 16 vCPUs (Intel Xeon).", "melt and quench of the insulator on the channel with PET-MAD, 10 runs (279 atoms): 945 to 4,989 s each on 16 vCPUs (AMD EPYC).", "r²SCAN relaxation of the stack in our DFT code, 10 runs (375 atoms): 290 to 683 s each on 16 vCPUs (Intel Xeon)."]}